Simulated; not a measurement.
{"formula": "Sr4GaBi4", "space_group": "P4_2/nmc", "property": "plasma frequency and Fermi velocity", "method": {"name": "r²SCAN+rVV10", "program": "The DFT code and BoltzTraP2 26.3.1", "known_error": "In our tests on 28 metals, its plasma frequencies missed the measured ones by 13% in the median and were mostly too high, most of all in the magnets Fe and FeSn, at 1.7 and 2.6 times the measured."}, "notes": ["BoltzTraP2 interpolated the bands from 100 irreducible k-points. The sums over the Fermi surface are at 300 K, without spin–orbit coupling. The plasma frequency is Drude's, unscreened. All electrons are taken to have one mean free path λ, which isn't calculated. Correlations that make electrons heavier are left out."], "structure": {"origin_choice": 2, "cell": {"a": 9.666, "c": 6.969}, "sites": [["Sr", "8g", 0.25, 0.0104, 0.5465], ["Ga", "2a", 0.75, 0.25, 0.75], ["Bi", "8g", 0.25, 0.5088, 0.0345]], "relaxed_in": "r²SCAN+rVV10", "starting_structure": "a calculated one from the Alexandria database"}, "values": {"plasma_frequency_eV": 1.82, "rms_fermi_velocity_1e5_m_per_s": 3.16, "resistivity_times_mean_free_path_1e-16_ohm_m2": 51.8, "lowest_plasma_frequency_eV": 1.79, "highest_plasma_frequency_eV": 1.83, "resistivity_times_mean_free_path_along_best_axis_1e-16_ohm_m2": 51.4, "resistivity_times_mean_free_path_along_worst_axis_1e-16_ohm_m2": 52.7}, "ground_state": {"method": "r²SCAN+rVV10", "program": "dft", "energy_above_hull_meV_per_atom": 31, "magnetic_order": "none"}, "notes_on_the_results": {"notes": ["The plasma frequency is 1.83 eV in the ab plane and 1.79 along c, with a root mean square of 1.82. On their own k-mesh, these sums have 0.46 states per eV and atom at the Fermi level.", "The resistivity times λ is 51.4 × 10⁻¹⁶ Ω m² in the ab plane and 52.7 along c, with a harmonic mean of 51.8.", "The remaining notes are on the crystal's structure and ground state.", "Spin–orbit coupling takes the ground state's density of states at the Fermi level from 0.44 to 0.33 per eV per atom."]}, "run_times": {"this_property": ["r²SCAN+rVV10 single point with band energies, 5 runs (18 atoms, 72 k-points): from 18 s (bands at 24 k-points) to 84 s (bands at 320 k-points) on 16 vCPUs, summing to 3.8 min.", "BoltzTraP2, band interpolation and Boltzmann transport, 3 runs (18 atoms, 7 bands): from 2 s (24 irreducible k-points) to 2 s (100 irreducible k-points) on 4 vCPUs (AMD EPYC), summing to 6 s.", "Together these used 61 vCPU-minutes."]}}